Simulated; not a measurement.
{"series": "Exchange of hydroxide, oxide or water for C₂H₅NO₂, to give Hf(IV) with 1 × glycinate, at a net charge of q", "what_changes": "the net charge q, by protons", "about": "These values are gathered from the members' own records, and the series may have further members that aren't given here. A pair of members is compared in the methods that have both. The methods disagree on it if two put it in opposite orders, each by more than any stated margin, and it's otherwise too close to tell if one is within that margin. Signs are counted likewise. A percentage is null where the mean size is within the margin. Agreement between methods doesn't show that they're right.", "quantities": [{"quantity": "log₁₀ K of exchange, with 12 outer waters", "methods_and_checks": ["Single points in def2-TZVPD and SMD water, with any CCSD(T) in a local approximation (DLPNO) and near its basis limit, on B3LYP-D4's structures and vibrations of the lowest forms that a learned potential proposed, at 25 °C. Any CCSD(T) has ωB97M-V's outer waters. All methods share their arrangements, which scatter by about 6 kJ/mol a solute, so small differences between members may be chance. We found too few measured constants of this sort to check it. As a rough guide, this is the check of our binding constants. Against 553 binding constants that were measured, or follow from measured constants, ωB97M-V's values with 12 outer waters were 2.5 powers of ten off on average (50% of their mean size), with a mean error of +1.8."], "members": [{"member": "q = +2", "note": "[Hf(OH)₂(H₂O)₆]²⁺ + C₂H₅NO₂ ⇌ [Hf(C₂H₅NO₂)(OH)₂(H₂O)₃]²⁺ + 3 H₂O.", "ωB97M-V": 5.0, "PBE0-D3(BJ)": 7.4, "r²SCAN-D4": 5.0, "CCSD(T)": 6.8}, {"member": "q = 0", "note": "[Hf(OH)₄(H₂O)₂] + C₂H₅NO₂ ⇌ [Hf(C₂H₅NO₂)(OH)₄(H₂O)] + H₂O.", "ωB97M-V": 1.8, "PBE0-D3(BJ)": 1.5, "r²SCAN-D4": 1.2, "CCSD(T)": 1.5}, {"member": "q = −2", "note": "[Hf(OH)₆]²⁻ + C₂H₅NO₂ ⇌ [Hf(C₂H₄NO₂)(OH)₅]²⁻ + H₂O. Its record lists a doubt.", "ωB97M-V": 4.2, "PBE0-D3(BJ)": 3.3, "r²SCAN-D4": 2.8, "CCSD(T)": 3.8}], "agreement": {"margin": 0.5, "all methods": {"on_each_member's_sign": {"agree": 3, "disagree": 0}, "on_each_pair's_order": {"agree": 3, "disagree": 0}}, "PBE0-D3(BJ) against ωB97M-V": {"on_each_member's_sign": {"agree": 3, "disagree": 0}, "on_each_pair's_order": {"agree": 3, "disagree": 0}, "mean_difference": 0.4, "mean_absolute_difference_as_percent_of_the_mean_size": 32.7, "mean_absolute_difference_in_changes_between_members_as_percent_of_their_mean_size": 103.1}, "r²SCAN-D4 against ωB97M-V": {"on_each_member's_sign": {"agree": 3, "disagree": 0}, "on_each_pair's_order": {"agree": 3, "disagree": 0}, "mean_difference": -0.667, "mean_absolute_difference_as_percent_of_the_mean_size": 18.2, "mean_absolute_difference_in_changes_between_members_as_percent_of_their_mean_size": 43.8}, "CCSD(T) against ωB97M-V": {"on_each_member's_sign": {"agree": 3, "disagree": 0}, "on_each_pair's_order": {"agree": 3, "disagree": 0}, "mean_difference": 0.367, "mean_absolute_difference_as_percent_of_the_mean_size": 22.7, "mean_absolute_difference_in_changes_between_members_as_percent_of_their_mean_size": 68.8}}}, {"quantity": "log₁₀ K of exchange, with no outer waters", "methods_and_checks": ["Single points in def2-TZVPD and SMD water, with any CCSD(T) in a local approximation (DLPNO) and near its basis limit, on B3LYP-D4's structures and vibrations of the lowest forms that a learned potential proposed, at 25 °C. Each species' form was chosen by ωB97M-V, allowing for outer waters, and so needn't be its lowest without them, or in another method. We found too few measured constants of this sort to check it. As a rough guide, this is the check of our binding constants. Against 553 binding constants that were measured, or follow from measured constants, ωB97M-V's values with no outer waters were 9.3 powers of ten off on average (185% of their mean size), with a mean error of +9.3."], "members": [{"member": "q = +2", "note": "[Hf(OH)₂(H₂O)₆]²⁺ + C₂H₅NO₂ ⇌ [Hf(C₂H₅NO₂)(OH)₂(H₂O)₃]²⁺ + 3 H₂O.", "ωB97M-V": 8.2, "PBE0-D3(BJ)": 9.2, "r²SCAN-D4": 7.5, "LC-ωPBE-D3(BJ)": 9.9, "CCSD(T)": 10.1}, {"member": "q = 0", "note": "[Hf(OH)₄(H₂O)₂] + C₂H₅NO₂ ⇌ [Hf(C₂H₅NO₂)(OH)₄(H₂O)] + H₂O.", "ωB97M-V": 3.9, "PBE0-D3(BJ)": 4.2, "r²SCAN-D4": 3.8, "LC-ωPBE-D3(BJ)": 4.3, "CCSD(T)": 3.5}, {"member": "q = −2", "note": "[Hf(OH)₆]²⁻ + C₂H₅NO₂ ⇌ [Hf(C₂H₄NO₂)(OH)₅]²⁻ + H₂O. Its record lists a doubt.", "ωB97M-V": 4.7, "PBE0-D3(BJ)": 4.0, "r²SCAN-D4": 4.1, "LC-ωPBE-D3(BJ)": 4.1, "CCSD(T)": 4.3}], "agreement": {"margin": 0.5, "all methods": {"on_each_member's_sign": {"agree": 3, "disagree": 0}, "on_each_pair's_order": {"agree": 2, "disagree": 0, "too_close_to_tell": 1}}, "PBE0-D3(BJ) against ωB97M-V": {"on_each_member's_sign": {"agree": 3, "disagree": 0}, "on_each_pair's_order": {"agree": 2, "disagree": 0, "too_close_to_tell": 1}, "mean_difference": 0.2, "mean_absolute_difference_as_percent_of_the_mean_size": 11.9, "mean_absolute_difference_in_changes_between_members_as_percent_of_their_mean_size": 39.5}, "r²SCAN-D4 against ωB97M-V": {"on_each_member's_sign": {"agree": 3, "disagree": 0}, "on_each_pair's_order": {"agree": 2, "disagree": 0, "too_close_to_tell": 1}, "mean_difference": -0.467, "mean_absolute_difference_as_percent_of_the_mean_size": 8.3, "mean_absolute_difference_in_changes_between_members_as_percent_of_their_mean_size": 14.0}, "LC-ωPBE-D3(BJ) against ωB97M-V": {"on_each_member's_sign": {"agree": 3, "disagree": 0}, "on_each_pair's_order": {"agree": 2, "disagree": 0, "too_close_to_tell": 1}, "mean_difference": 0.5, "mean_absolute_difference_as_percent_of_the_mean_size": 16.1, "mean_absolute_difference_in_changes_between_members_as_percent_of_their_mean_size": 53.5}, "CCSD(T) against ωB97M-V": {"on_each_member's_sign": {"agree": 3, "disagree": 0}, "on_each_pair's_order": {"agree": 3, "disagree": 0}, "mean_difference": 0.367, "mean_absolute_difference_as_percent_of_the_mean_size": 16.1, "mean_absolute_difference_in_changes_between_members_as_percent_of_their_mean_size": 53.5}}}, {"quantity": "the product's shortest bond from the centre to that ligand, in Å", "methods_and_checks": ["B3LYP-D4 in C-PCM water, with no outer waters. Each species' form was chosen by ωB97M-V, allowing for outer waters, and so needn't be its lowest without them, or in another method."], "members": [{"member": "q = +2", "note": "In [Hf(C₂H₅NO₂)(OH)₂(H₂O)₃]²⁺.", "B3LYP-D4": 2.32}, {"member": "q = 0", "note": "In [Hf(C₂H₅NO₂)(OH)₄(H₂O)].", "B3LYP-D4": 2.19}, {"member": "q = −2", "note": "In [Hf(C₂H₄NO₂)(OH)₅]²⁻.", "B3LYP-D4": 2.342}]}]}